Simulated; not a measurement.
{"formula": "AgCo(SO4)2", "space_group": "C2/m", "property": "magnetic ground state among collinear orders", "method": {"name": "r²SCAN+U (U = 2.3 eV on Co)", "program": "dft", "known_error": "On oxides and halides with a U in our tests, it told rightly whether a magnet has a net moment or is an antiferromagnet in 158 of 184, missed measured ordered moments by 0.3 μB on average, and gave an order to 10 of 11 that really have none. Its competing phases and elements may have used one too. Put on one zero, their energies agreed within 0.13 meV per atom in nine of ten, but about one magnetic run in fifty ended in another state."}, "notes": ["The moments are spins alone, and a site's is that within a sphere whose radius is about 0.4 of its atom's shortest bond.", "A label such as O2 counts that element's sites, in the structure's order."], "caution": "Some of these results are doubtful; see the notes after them.", "structure": {"cell": {"a": 8.078, "b": 5.28, "c": 6.908, "beta": 93.73}, "sites": [["Ag", "2a", 0, 0, 0], ["Co", "2c", 0, 0, 0.5], ["S", "4i", 0.3493, 0, 0.2681], ["O", "4i", 0.2409, 0, 0.428], ["O", "4i", 0.2592, 0, 0.0747], ["O", "8j", 0.0423, 0.2704, 0.7205]], "relaxed_in": "r²SCAN+U (U = 2.3 eV on Co)", "starting_structure": "a calculated one, made by putting other elements into a structure from the Materials Project or the Crystallography Open Database and relaxing it with the learned potential PET-OMat"}, "values": {"magnetic_order": "antiferromagnetic", "kind_of_order_is_decided_in_this_method": false, "net_moment_μB_per_formula_unit": 0.0, "site_moments_μB": {"Ag": [0.43, -0.43], "Co": [2.64, -2.64], "O2": [0.08, -0.08], "O3": [0.03, -0.03]}, "list_of_orders": [{"order": "Ag opposed to Co (spins opposed in all of the Ag–Co pairs at 3.46 Å and none of the Ag–Ag pairs at 4.83 Å)", "energy_meV_per_magnetic_atom": -18.0}, {"order": "the ground state's order (spins opposed in none of the Ag–Co pairs at 3.46 Å and all of the Ag–Ag pairs at 4.83 Å)", "energy_meV_per_magnetic_atom": -15.6}, {"order": "spins opposed in half of the Ag–Co pairs at 3.46 Å and none of the Ag–Ag pairs at 4.83 Å", "energy_meV_per_magnetic_atom": -9.9}, {"order": "parallel spins", "energy_meV_per_magnetic_atom": 0}]}, "ground_state": {"method": "r²SCAN+U", "program": "dft", "energy_above_hull_meV_per_atom": 5}, "notes_on_the_results": {"notes": ["By their coarse meshes of k-points, the list's energies can be several meV off.", "The magnetic order is undecided, since the lowest states are too close to rank with confidence. One of them has a net moment of 2.2 μB per formula unit, and the values are for another. Spins are parallel out to 3.45 Å, and opposed in all of the Ag–Ag pairs at 4.83 Å and in all of the Co–Co pairs at 4.83 Å. The spins form alternating (100) layers, 4.0 Å apart.", "This is the lowest state found from ten collinear starts. The list's distances and energies, per Ag or Co atom, are from rougher runs with fewer k-points, on the structure relaxed from parallel spins. With the two compared states relaxed and with the full k-points, this state lies 21 meV per Ag or Co atom below parallel spins. The order that is lowest in the list ends 2.5 meV per Ag or Co atom above this one. The list leaves out further states, from −7.7 up.", "The electrons with a U may settle in several states, and this is the lowest that a search found in this cell.", "The crystal comes out as a metal with its U, which suits insulators: a U favours moments, and an order of charges or orbitals that would open a gap can be missed."]}}